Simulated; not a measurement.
{"formula": "Cs3ScU2Se6", "space_group": "C2/m", "property": "magnetic ground state among collinear orders", "method": {"name": "r²SCAN+rVV10", "program": "dft", "known_error": "On compounds of Ce, Yb and the actinides in our tests, it told rightly whether a magnet has a net moment or is an antiferromagnet in 29 of 41, and gave moments to 30 of 43 that have no magnetic order. Its competing phases and elements may have used any of our builds. Put on one zero, their energies agreed within 0.13 meV per atom in nine of ten, but about one magnetic run in fifty ended in another state."}, "notes": ["The moments are spins alone, and a site's is that within a sphere whose radius is about 0.4 of its atom's shortest bond.", "The values with spin–orbit coupling rest on a further run, with no atom moved and the spins started along c. All the others leave it out. A small change in an actinide's spin doesn't show that the coupling matters little.", "The polarisation is averaged over about 0.1 eV.", "A partly filled 5f shell has several states in r²SCAN, and a calculation can end in one that is up to 0.1 eV per atom above the lowest, with another gap and another ranking of the magnetic orders.", "The moments on uranium are the spins alone, without the orbital moment, which opposes the spin and is usually as large or larger. The real moments on uranium, and their order, may be quite different, or they may vanish.", "r²SCAN+rVV10 can give a metal moments that are too large, or that the real one lacks, and can choose the wrong order."], "caution": "Some of these results are doubtful; see the notes after them.", "structure": {"cell": {"a": 7.334, "b": 12.685, "c": 8.672, "beta": 106.37}, "sites": [["Cs", "2a", 0, 0, 0], ["Cs", "4g", 0, 0.3296, 0], ["Sc", "2d", 0, 0.5, 0.5], ["U", "4h", 0, 0.1661, 0.5], ["Se", "4i", 0.2473, 0, 0.6881], ["Se", "8j", 0.2196, 0.3423, 0.6859]], "relaxed_in": "r²SCAN+rVV10", "starting_structure": "a calculated one from the Alexandria database"}, "values": {"magnetic_order": "ferromagnetic", "kind_of_order_is_decided_in_this_method": false, "net_moment_μB_per_formula_unit": 6.0, "magnetisation_T": 0.18, "site_moments_μB": {"Sc": 0.1, "U": 2.64}, "spin_polarisation_at_fermi_level_percent": 100, "whole_band_gap_of_the_insulating_spin_eV": 2.39, "with_spin_orbit": {"sizes_of_spin_moments_μB": {"U": 2.49}, "net_spin_moment_μB_per_formula_unit": 5.77}, "without_it_on_the_same_k_points": {"sizes_of_spin_moments_μB": {"U": 2.64}, "net_spin_moment_μB_per_formula_unit": 6.0}, "list_of_orders_from_another_structure_or_filling": [{"order": "spins opposed in 2/3 of the U–U pairs at 4.22 Å and none at 8.68 Å", "energy_meV_per_magnetic_atom": -21}, {"order": "spins opposed in 1/3 of the U–U pairs at 4.22 Å and none at 8.68 Å", "energy_meV_per_magnetic_atom": -21}, {"order": "spins opposed in 1/3 of the U–U pairs at 4.22 Å and all at 8.68 Å", "energy_meV_per_magnetic_atom": -19.8}, {"order": "spins opposed in 2/3 of the U–U pairs at 4.22 Å and all at 8.68 Å", "energy_meV_per_magnetic_atom": -19.7}, {"order": "parallel spins", "energy_meV_per_magnetic_atom": 0}, {"order": "spins opposed in all of the U–U pairs at 4.22 Å and none at 8.68 Å", "energy_meV_per_magnetic_atom": 28}]}, "ground_state": {"method": "r²SCAN+rVV10", "program": "dft", "energy_above_hull_meV_per_atom": 11}, "notes_on_the_results": {"notes": ["By their coarse meshes of k-points, the list's energies can be several meV off.", "The magnetic order is undecided, since an order that lay near or below parallel spins in rougher runs has no final run on this structure. The values are for the lowest that has one.", "This is the lowest state found from 13 collinear starts. The list's distances and energies, per U, are from rougher runs with fewer k-points, on the structure to which parallel spins first relaxed. With the two compared states relaxed and with the full k-points, the best other state (spins opposed in 1/3 of the pairs at 4.22 Å and none at 8.68 Å) lies 14.0 meV per U higher. The list leaves out further states, from +1.9 up.", "Parallel spins gain 42 meV per U by a distortion that changes the crystal's symmetry, to which an opposed order led. Much of that gain may come from another filling of the f orbitals, and not from the atoms' moves.", "Another order, which lay 19.8 meV per U below parallel spins in the rougher runs, has no final run on this state's structure. So their lead may be smaller.", "The list is from before parallel spins gained 42 meV per U, so its differences hold much of that gain, and aren't couplings of the spins.", "It is a half-metal, with its gap in the minority spin. r²SCAN puts the filled 5f levels of uranium too high and the empty ones too low, which can close a gap, and then makes its magnetic order and spin polarisation unreliable.", "The ground state's bands, in r²SCAN+rVV10, touch or overlap only slightly, and that functional can close a real gap."]}}